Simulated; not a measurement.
{"step": "H2O* → OH* + H*", "covered_by": "CH2CHCH2*, 3 in the cell, or 2.7 a nm²", "face": "Mo(110)", "about": "Part of a network of reactions for the thermal atomic layer deposition of Mo on itself. The slab was cut from the crystal at rev-vdW-DF2's lattice (a = 3.149 Å), and is 6.7 Å thick, with its lowest 50% of atoms held. In rev-vdW-DF2's tests of this slab with Cl, CO and an adatom, a finer k-mesh than the energies' moved an energy of adsorption by up to 0.03 eV (1.5%), a wider cell (where the site was the same) by 0.02 eV (0.8%), and more held layers by 0.02 eV (0.9%), where the percentages are of those energies' mean size. ", "method": "Plane-wave PAW DFT in our DFT code. rev-vdW-DF2 made the structures and vibrations, from starts that learned potentials proposed, and r²SCAN+rVV10, optB88-vdW and RPBE are single points on those structures. optB88-vdW is close kin to rev-vdW-DF2, so their agreement shows little. RPBE has no dispersion, so it binds large fragments too weakly, to the slab and to each other. A star marks what is adsorbed. Energies are electronic, with no zero-point energy unless they say so. PET-MAD ran with D3 dispersion. The slab is Mo64, with its lowest 32 atoms held, in a cell of 1.12 nm² by 22.5 Å, with a dipole correction. Its k-mesh is 2×2 shifted for structures and 3×3 for energies, which are extrapolated from a Gaussian smearing of 0.2 eV. Each energy had a search for lower electronic states. rev-vdW-DF2's also tested for a magnet, and the other methods have spin only where it found one. In a bond or a structure the slab's atoms are marked (s) and the layer's (l), and z is from the slab's highest atom under the layer alone. Atoms count as bonded within 1.22 times the sum of their covalent radii plus 0.1 Å, and hollows of different stacking aren't told apart. Wavenumbers are with the slab held still, so by the reduced mass the stretch of a bond to one of its atoms is too low, by up to about half where that atom is much the lighter. The layer is held still too, so the stretch of a heavy atom's bond to one of its light atoms can be several times too low. The layer's copies are spectators, and whatever the equation names is added to them. Every structure has that same count, which stay whole on the slab but are arranged anew, and its energy is taken against the layer alone, as its own search arranged it, which needn't be the lowest way. What is added can squeeze the spectators into the rest of a small cell, which can cost more than on a wide face at this coverage. Only a metal atom that is added, bare or in a complex, may bond to spectators, and not if one of its ligands is their like. Any other bond to one counts as another species, and so as another step. Whether such a layer would form, or last at a process's temperature, isn't tested here. Each reactant and product is at its lowest found, in a cell of its own with the whole layer.", "the_layer_alone_in_rev-vdW-DF2": {"copies_by_their_bonds": {"C to 1 Mo; C to 2 Mo; C to 3 Mo; H to 1 Mo (×2)": 2, "C to 1 Mo; C to 3 Mo (×2); H to 1 Mo (×2)": 1}}, "search": "The learned potential PET-MAD began 18 scans and 40 guesses with the bonds half made, tried tops in 96 further arrangements of the spectators, and refined the lowest. DFT tried 3 of its lowest paths, and a lower one may exist. Moves between sites, of the spectators too, are taken to be faster than the step.", "known_errors": ["Against 15 barriers of small molecules on Ru, Rh, Ir and NiAl, derived from measurements (three are those of functionals that match molecular beams, one of them RPBE), the mean absolute error was 0.41 eV (46% of the mean size) in rev-vdW-DF2, 0.50 (55%) in r²SCAN+rVV10, 0.35 (39%) in optB88-vdW and 0.16 (18%) in RPBE. On average rev-vdW-DF2 put the 7 from the gas 0.56 eV (77%) too low, the 5 splittings on the surface 0.29 eV (31%) too low and the 3 recombinations 0.28 eV (22%) too high. In rev-vdW-DF2, 29 differences between them of over 0.2 eV (0.87 on average) were 58% off, and 86% had the right sign. So rev-vdW-DF2 missed our pass mark (0.2 eV and 25%, with differences under 50% off and 85% right in sign). RPBE met it. Trends between faces are barely tested. No measured case had a halogen, a precursor or a large ligand, or was on Mo or a silicide.", "That check is of clean faces. Among spectators only two values were checked, water's binding among O on Ru and CO's barrier to burning among O on Rh (with 0.44 of a layer, against the measured 0.5), and the mean absolute error was 0.18 eV (20% of the mean size) in rev-vdW-DF2, 0.33 (37%) in r²SCAN+rVV10, 0.18 (21%) in optB88-vdW and 0.27 (30%) in RPBE. These are too few for a pass.", "A lower arrangement may exist. A fragment that is no step's reactant has seldom had such a start.", "Of 161 random states and tops on covered faces, a search twice as long from another seed found one lower by over 0.1 eV for 29 (18%), by 1.12 eV at most, and only a higher one for 25. It found one for 1 of the 2 that had none.", "In 14 random cases with no spin in the narrower cells, VASP's r²SCAN+rVV10 gave the saddles' heights over their two ends within 0.008 eV of this program's on average (1.0% of their mean size), and 0.04 eV at worst."], "outcome": "The top is a saddle that was converged on DFT's forces, with a negative curvature along its mode. DFT relaxations from its two sides gave the structures before and after it. Those could stop at 0.05 eV/Å, so either may be a shelf and no true minimum.", "top_above_the_reactants_eV": {"covered": {"rev-vdW-DF2": 0.33, "r²SCAN+rVV10": 0.36, "optB88-vdW": 0.34, "RPBE": 0.4, "range": "0.07 eV, 20% of their mean size (0.03 eV without RPBE)"}, "clean": {"rev-vdW-DF2": 0.37, "r²SCAN+rVV10": 0.37, "optB88-vdW": 0.4, "RPBE": 0.54}}, "top_above_the_free_molecule_eV": {"covered": {"rev-vdW-DF2": -0.21, "r²SCAN+rVV10": -0.27, "optB88-vdW": -0.2, "RPBE": 0.31, "range": "0.58 eV, 234% of their mean size (0.07 eV without RPBE)", "signs": "differ, but only by RPBE's"}, "clean": {"rev-vdW-DF2": -0.31, "r²SCAN+rVV10": -0.43, "optB88-vdW": -0.28, "RPBE": 0.25}}, "top_above_the_products_eV": {"covered": {"rev-vdW-DF2": 1.72, "r²SCAN+rVV10": 1.91, "optB88-vdW": 1.76, "RPBE": 1.57, "range": "0.34 eV, 20% of their mean size (0.19 eV without RPBE)"}, "clean": {"rev-vdW-DF2": 1.81, "r²SCAN+rVV10": 1.95, "optB88-vdW": 1.86, "RPBE": 1.71}}, "reaction_energy_eV": {"covered": {"rev-vdW-DF2": -1.39, "r²SCAN+rVV10": -1.55, "optB88-vdW": -1.42, "RPBE": -1.17, "range": "0.38 eV, 27% of their mean size (0.16 eV without RPBE)", "signs": "agree"}, "clean": {"rev-vdW-DF2": -1.43, "r²SCAN+rVV10": -1.58, "optB88-vdW": -1.45, "RPBE": -1.17}}, "rise_of_the_top_from_the_clean_face_eV": {"rev-vdW-DF2": 0.1, "r²SCAN+rVV10": 0.15, "optB88-vdW": 0.08, "RPBE": 0.06, "range": "0.09 eV, of values near zero (0.07 eV without RPBE)", "signs": "agree"}, "rates": {"about": "By transition-state theory, at kT/h over the highest in free energy of the top and the two sides, with no tunnelling, diffusion or count of equivalent paths. Where two fragments meet, a constant is per site, and is to be multiplied by both coverages. The adsorbate's atoms vibrate harmonically on a rigid slab, with imaginary modes and those under 50 cm⁻¹ raised to that, which understates the entropy of what is loosely bound. They leave out the layer's own vibrations and the entropy of its arrangements.", "°C": [200, 300, 400], "forward": {"rev-vdW-DF2_zero_point_change_to_the_top_eV": -0.16, "rev-vdW-DF2_prefactor_over_the_top_at_300_°C_per_s": "1.7e+12", "log10_rate_constant_per_s": {"rev-vdW-DF2": [10.4, 10.8, 11.0], "r²SCAN+rVV10": [10.1, 10.5, 10.8], "optB88-vdW": [10.2, 10.6, 10.9], "RPBE": [9.7, 10.1, 10.5], "range": [0.7, 0.7, 0.5], "range_without_RPBE": [0.3, 0.3, 0.2]}}, "backward": {"rev-vdW-DF2_zero_point_change_to_the_top_eV": -0.06, "rev-vdW-DF2_prefactor_over_the_top_at_300_°C_per_s": "2.6e+13", "log10_rate_constant_per_s": {"rev-vdW-DF2": [-4.4, -1.2, 1.0], "r²SCAN+rVV10": [-6.4, -2.9, -0.4], "optB88-vdW": [-4.8, -1.6, 0.7], "RPBE": [-2.8, 0.1, 2.1], "range": [3.6, 3.0, 2.5], "range_without_RPBE": [2.0, 1.7, 1.4]}}, "from_the_gas": {"about": "Of an ideal gas that is trapped at every collision, and then either leaves or takes this step, on 15 sites a nm². It assumes a free way to where the path begins, which may be a ready hole in the layer, so the real chance may be orders of magnitude lower.", "collisions_per_site_and_s_at_10_Pa": [19000.0, 17000.0, 16000.0], "log10_chance_per_collision_if_the_way_in_is_free": {"rev-vdW-DF2": [-0.1, -0.3, -0.5], "r²SCAN+rVV10": [0.0, -0.1, -0.2], "optB88-vdW": [-0.1, -0.3, -0.5], "RPBE": [-5.1, -4.6, -4.3], "range": [5.1, 4.5, 4.1], "range_without_RPBE": [0.1, 0.2, 0.3]}}}, "in_rev-vdW-DF2": {"apart": {"H2O*": "O to 1 Mo", "H*": "H to 3 Mo", "OH*": "O to 3 Mo"}, "along_the_path": {"before": {"eV_against_the_top_on_the_structures_mesh": -0.32, "parting_O1–H3_Å": 0.99, "bonded": "O to 1 Mo"}, "top": {"eV_against_the_top_on_the_structures_mesh": 0.0, "parting_O1–H3_Å": 1.3, "bonded": "O to 1 Mo; H to 1 Mo"}, "after": {"eV_against_the_top_on_the_structures_mesh": -1.48, "parting_O1–H3_Å": 2.81, "bonded": "O to 2 Mo; H to 3 Mo"}}, "at_the_top": {"bonds_to_the_slab_Å": {"O1–Mo(s)": [2.2], "H3–Mo(s)": [2.08]}, "own_bonds_Å": {"O1–H2": 0.98}, "bader_charge_e": -0.49, "bader_charges_e": {"O1": -1.08, "H2": 0.52, "H3": 0.07}, "work_function_eV": {"the_layer_alone": 3.64, "with_it": 3.69}, "wavenumbers_cm-1": "1276i 119 165 356 459 587 989 1093 3587", "to_the_nearest_spectators_Å": ["H3–H(l) 2.20", "H3–H(l) 2.49", "H2–H(l) 2.72"], "structure_Å": "O1 0.00 0.00 2.12; H2 -0.91 0.04 2.48; H3 0.10 1.06 1.37; Mo(s) -0.16 -0.45 -0.03; H(l) 2.04 1.80 2.10; H(l) -0.76 3.21 2.31; H(l) -3.20 -1.41 2.25"}}, "doubts": ["The barrier to getting through the layer from the gas has no estimate here, and may be what limits this step."], "run_times": ["a search for a fragment's layers with the learned potential PET-MAD (128 atoms): 2,305 s on 16 vCPUs (AMD EPYC).", "anneals by molecular dynamics, and relaxations with a learned potential, and not DFT (88 atoms): 115 s on one shared H100.", "relaxations with a learned potential, and not DFT (88 atoms): 1 s on one shared H100.", "rev-vdW-DF2 relaxation of a slab in our DFT code, 4 runs (88 atoms): 65 to 91 s each on 16 vCPUs (AMD EPYC).", "rev-vdW-DF2 single point on a slab in our DFT code, with a search for lower electronic states, 4 runs (88 to 91 atoms): 32 to 309 s each on 16 vCPUs (AMD EPYC).", "a search for a fragment's poses with the learned potential PET-MAD (67 atoms): 46 s on 16 vCPUs (AMD EPYC).", "a search for a step's saddles with the learned potential PET-MAD, 2 runs (67 to 91 atoms): 572 to 1,547 s each on 16 vCPUs (AMD EPYC).", "a search for a fragment's poses among spectators with the learned potential PET-MAD (91 atoms): 370 s on 16 vCPUs (Intel Xeon).", "rev-vdW-DF2 search for a saddle and its ends in our DFT code, with the learned potential PET-MAD choosing the steps (91 atoms): 1,295 s on 16 vCPUs (Intel Xeon).", "r²SCAN+rVV10 single point on a slab in our DFT code, with a search for lower electronic states, 2 runs (88 to 91 atoms): 117 to 266 s each on 16 vCPUs (AMD EPYC, Intel Xeon).", "optB88-vdW single point on a slab in our DFT code, with a search for lower electronic states, 2 runs (88 to 91 atoms): 44 to 101 s each on 16 vCPUs (AMD EPYC, Intel Xeon).", "RPBE single point on a slab in our DFT code, with a search for lower electronic states, 2 runs (88 to 91 atoms): 41 to 59 s each on 16 vCPUs (AMD EPYC).", "rev-vdW-DF2 force constants of an adsorbate by finite differences in our DFT code (91 atoms): 339 s on 16 vCPUs (Intel Xeon)."]}